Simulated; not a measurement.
{"formula": "DyCdGa", "space_group": "P-62m", "property": "orbital make-up of the electronic states", "method": {"name": "r²SCAN, with Löwdin's projections of the states", "program": "our DFT code", "known_error": "In our tests on 61 crystals, our DFT code and VASP agreed within 0.05 eV on a centre and 1 point on a share nine times in ten, but another choice of orbitals often changes a share by 10 to 60% of itself, and typically moves a centre by 0.1 eV, or by 0.3 for an early metal's d and 0.7 for a metal's p."}, "notes": ["Our DFT code projects the states on free atoms' orbitals, made orthogonal by Löwdin's method, and our own script averages over energy, so counts and shares are approximate.", "A shell's centre is the mean energy of the middle 80% of its filled states, over all its element's atoms, and its marks are the means around their 10% and 90% points. Its count includes its share of the bonds, so a formally empty shell has one too.", "In our tests against measurement (in arXiv:1505.05245 and arXiv:2007.11150), r²SCAN put the d states of Zn and Cd 1.6 to 3.2 eV too high.", "Energies are from the Fermi level, and states are counted down to −17 eV. A shell may have gaps between its marks, so its centre is a mean and needn't be a level. Weight in a distant band can pull a mark far out, and the centre too.", "Densities of states are of both spins, and are converged to about 5%, except beside narrow peaks and in dips. Those at the Fermi level are averaged over about 0.1 eV, so beside a steep edge they take in its tail.", "The rest of the states lies in shells that aren't named, such as most elements' outer s, or in no orbital, as between the atoms. Most metals' empty p shells aren't projected on, so their neighbours' counts and shares take in part of that weight.", "The d shell of Dy is wide enough to take in part of the neighbours' states, so its weight in the filled states and at the Fermi level can be too high.", "The remaining notes are on the crystal's structure and ground state.", "Dy is calculated as trivalent, with its 4f electrons held in the core, so their moment and levels are left out. Its PAW file is pslibrary's, regenerated with an added f projector that was set by agreement with VASP."], "values": {"filled_shells": {"Dy 5d": {"electrons_per_atom": 2.2, "centre_eV": -2.27, "lower_mark_eV": -6.5, "upper_mark_eV": -0.6}, "Cd 4d": {"electrons_per_atom": 9.9, "centre_eV": -9.44, "lower_mark_eV": -9.8, "upper_mark_eV": -9.2}, "Ga 4s": {"electrons_per_atom": 1.3, "centre_eV": -6.64, "lower_mark_eV": -9.4, "upper_mark_eV": -3.2}, "Ga 4p": {"electrons_per_atom": 2.9, "centre_eV": -2.31, "lower_mark_eV": -5.8, "upper_mark_eV": -0.8}}, "states_at_the_fermi_level_per_eV_per_atom": 0.12, "mean_states_per_eV_per_atom_in_ranges_from_the_fermi_level": {"−1.5 to 0 eV": 0.49, "−0.3 to 0 eV": 0.1, "0 to 0.3 eV": 0.21, "0 to 1.5 eV": 0.52}, "shares_at_the_fermi_level_percent": {"Dy 5d": 68, "Ga 4p": 21, "Cd 4d": 1, "Ga 4s": 1, "the rest": 9}, "states_at_the_fermi_level_per_eV_per_atom_of_its_element": {"Dy 5d": 0.25, "Cd 4d": 0.003, "Ga 4s": 0.002, "Ga 4p": 0.076}}, "structure": {"cell": {"a": 7.196, "c": 4.373}, "sites": [["Dy", "3f", 0.4241, 0, 0], ["Cd", "3g", 0.7511, 0, 0.5], ["Ga", "1a", 0, 0, 0], ["Ga", "2d", "1/3", "2/3", 0.5]], "relaxed_in": "r²SCAN", "starting_structure": "a calculated one from the Materials Project"}, "ground_state": {"method": "r²SCAN", "program": "our DFT code", "energy_above_hull_meV_per_atom": 0, "magnetic_order_without_4f_moments": "none"}, "notes_on_the_results": {"notes": ["Within 1.5 eV of the Fermi level the density of states, per eV and atom and averaged over about 0.1 eV, is highest (0.88) at −1.05 eV. It stays above half of that from −2.03 to −0.63 eV, which reaches beyond those 1.5 eV. Within 1.5 eV of the Fermi level it is lowest (0.094) at −0.10 eV."]}, "run_times": {"this_property": ["Our DFT code, r²SCAN single point with density of states (9 atoms, 288 k-points, 1,815-point k-mesh for the density of states): 26 s on 16 vCPUs (AMD EPYC)."]}}